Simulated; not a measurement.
{"formula": "SrMgSn2Cl8", "space_group": "P2/m", "property": "band gap", "method": {"name": "HSE06, without phonons or spin–orbit coupling, but for the values that name the coupling", "program": "dft", "known_error": "In our tests on 31 oxides and halides of Zn, Cd, Ga, In, Ge, Sn or Sb, HSE06's gap was nearly always narrower than the measured one, by 0.55 eV on average."}, "notes": ["The change that spin–orbit coupling makes to the gap is from HSE06 made self-consistent with it.", "Coordinates of k are in the reciprocal axes of the conventional cell."], "values": {"band_gap_eV": 3.81, "gap_type": "direct", "valence_top_at": "zone-boundary point k = (0.5, 0, 0)", "conduction_bottom_at": "zone-boundary point k = (0.5, 0, 0)", "least_direct_gap_eV": 3.81, "band_gap_with_spin_orbit_eV": 3.73, "least_direct_gap_with_spin_orbit_eV": 3.73}, "structure": {"cell": {"a": 6.26, "b": 8.306, "c": 6.488, "beta": 90.41}, "sites": [["Sr", "1a", 0, 0, 0], ["Mg", "1b", 0, 0.5, 0], ["Sn", "2l", 0.5, 0.2649, 0.5], ["Cl", "2m", 0.2573, 0, 0.6377], ["Cl", "2n", 0.2249, 0.5, 0.677], ["Cl", "4o", 0.2338, 0.2789, 0.144]], "relaxed_in": "r²SCAN+rVV10", "starting_structure": "a calculated one from the Alexandria database"}, "ground_state": {"method": "r²SCAN+rVV10", "program": "dft", "energy_above_hull_meV_per_atom": 84, "band_gap_eV": 3.23, "band_gap_with_spin_orbit_eV": 3.16, "magnetic_order": "none"}, "notes_on_the_results": {"notes": ["The conduction bands are as low at a point near k = (0.32, 0, −0.03), to within 0.01 eV."]}, "run_times": {"this_property": ["HSE06 single point with band energies, 2 runs (12 atoms): 13 s (12 k-points, bands at 2 k-points) and 17 s (20 k-points, bands at 8 k-points) on 16 vCPUs (Intel Xeon).", "HSE06+SOC single point with band energies (12 atoms, 12 k-points, bands at 2 k-points): 85 s on 16 vCPUs (Intel Xeon).", "Together these used 31 vCPU-minutes."]}}